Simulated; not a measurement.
{"fragment": "CH2C(O)CHC(CH)O", "formula": "C5H4O2", "face": "Rh(100)", "about": "Part of a network of reactions for the thermal atomic layer deposition of Rh on itself. The slab was cut from the crystal at rev-vdW-DF2's lattice (a = 3.811 Å), and is 7.6 Å thick, with its lowest 60% of atoms held. In rev-vdW-DF2 its surface energy is 14% above that of the lowest face that was tried, (111). In rev-vdW-DF2's tests of this slab with Cl, CO and an adatom, a finer k-mesh than the energies' moved an energy of adsorption by up to 0.01 eV (0.6%), a wider cell (where the site was the same) by 0.007 eV (0.4%), and more held layers by 0.02 eV (1.1%), where the percentages are of those energies' mean size.", "method": "Plane-wave PAW DFT. rev-vdW-DF2 made the structures and vibrations, from starts that learned potentials proposed, and r²SCAN+rVV10, optB88-vdW and RPBE are single points on those structures. optB88-vdW is close kin to rev-vdW-DF2, so their agreement shows little, and RPBE has no dispersion, so it binds large fragments too weakly. A star marks what is adsorbed. Each fragment is alone in its cell on a clean face, where a film that grows is crowded and rough. Energies are electronic, with no zero-point energy unless they say so. The slab is Rh80, with its lowest 48 atoms held, in a cell of 1.16 nm² by 22.5 Å, with a dipole correction. Its k-mesh is 2×2 shifted for structures and 3×3 for energies, which are extrapolated from a Gaussian smearing of 0.2 eV. Each energy had a search for lower electronic states. rev-vdW-DF2's also tested for a magnet, and the other methods have spin only where it found one. Free molecules and solids were relaxed in rev-vdW-DF2 too, in cells and meshes of their own, and each method has one cutoff for them and the slab. Atoms count as bonded within 1.22 times the sum of their covalent radii plus 0.1 Å, and hollows of different stacking aren't told apart. Wavenumbers are with the slab held still, so by the reduced mass the stretch of a bond to one of its atoms is too low, by up to about half where that atom is much the lighter.", "search": "The learned potential PET-MAD relaxed 112 starts, which were made by docking it at random sites. It then tried 96 changes to the lowest. Another learned potential relaxed 144 more starts. DFT relaxed 3 of the proposed structures.", "known_errors": ["Against 9 binding energies of H, O and small molecules on Ru, Rh and Ir, derived from measurements, the mean absolute error was 0.33 eV (29% of the mean size) in rev-vdW-DF2, 0.49 (43%) in r²SCAN+rVV10, 0.33 (29%) in optB88-vdW and 0.29 (25%) in RPBE. In rev-vdW-DF2, all of them were too strong. RPBE's error is mostly that of NH₃ and two alkanes, which it binds too weakly or not at all. In rev-vdW-DF2, 7 differences between them of over 0.2 eV (0.61 on average) were 25% off, and 100% had the right sign. So rev-vdW-DF2 missed our pass mark (0.2 eV and 25%, with differences under 50% off and 85% right in sign). Trends between faces are barely tested. No measured case had a halogen, a precursor or a large ligand, or was on Mo or a compound.", "A random 75 early fragments were searched again, about three times as hard and from another seed. In rev-vdW-DF2 that found a state over 0.1 eV lower (3% of a mean formation energy) in 6 of them, by at most 0.8 eV. The larger ones among them had had about 50 to 65 starts on PET-MAD, where later ones have 112."], "first_starts_that_became_something_else_on_PET-MAD": {"CHC(O)CHC(CH)O* + H*": 3, "CH2C(O)CHC(C)O* + H*": 2, "cyclo[C(O)CH(C(CH2)(O))CH]*": 2, "CH2C(O)CC(CH)O* + H*": 1, "others": 4}, "formation_energy_eV": {"reaction": "5 CH4(g) + 2 H2O(g) → CH2C(O)CHC(CH)O* + 10 H2(g)", "rev-vdW-DF2": 4.66, "r²SCAN+rVV10": 5.0, "optB88-vdW": 4.62, "RPBE": 7.28, "range": "2.66 eV, 49% of their mean size (0.38 eV without RPBE)", "signs": "agree"}, "in_rev-vdW-DF2": {"bonded": "C to 2 Rh (×2); O to 1 Rh; C to 1 Rh (×3); O to 2 Rh", "bonds_to_the_slab_Å": {"C1–Rh(s)": [2.01, 2.02], "C3–Rh(s)": [2.45, 2.51], "O4–Rh(s)": [2.08], "C5–Rh(s)": [2.12], "C7–Rh(s)": [2.54], "C8–Rh(s)": [2.13], "O11–Rh(s)": [2.14, 2.16]}, "own_bonds_Å": {"C1–C3": 1.49, "C3–O4": 1.31, "C3–C5": 1.46, "C5–C7": 1.46, "C7–C8": 1.44, "C7–O11": 1.34}, "bader_charge_e": -0.95, "bader_charges_e": {"C1": -0.21, "C3": 0.67, "O4": -1.01, "C5": -0.1, "C7": 0.57, "C8": -0.1, "O11": -1.01}, "work_function_eV": {"clean": 5.37, "with_it": 4.98}, "d_band_centre_of_the_bonded_atoms_when_clean_eV": -1.69, "largest_move_of_a_slab_atom_Å": 0.21, "wavenumbers_cm-1": "120 153 199 271 305 310 379 393 419 428 486 547 571 612 617 698 714 806 842 890 914 976 1049 1151 1206 1254 1263 1359 1413 2942 3004 3055 3089", "poses_and_their_eV_above_it_on_the_structures_mesh": [["C to 2 Rh (×2); O to 1 Rh; C to 1 Rh (×3); O to 2 Rh", 0.0], ["C to 2 Rh (×3); O to 1 Rh (×2); C to 1 Rh (×2); H to 1 Rh", 0.46], ["C to 2 Rh; C to 1 Rh (×4); O to 2 Rh (×2)", 0.46]], "structure_Å": "C1 0.00 0.00 1.57; H2 0.69 -0.09 2.43; C3 -1.43 0.19 1.93; O4 -2.16 -0.87 2.14; C5 -2.02 1.51 2.14; H6 -2.98 1.52 2.66; C7 -1.34 2.78 1.97; C8 -2.03 4.03 2.18; H9 -3.00 3.97 2.68; H10 -1.40 4.87 2.49; O11 -0.03 2.84 1.68; Rh(s) 0.41 -1.25 0.06; Rh(s) 0.50 1.39 0.19; Rh(s) -2.33 -1.28 0.11; Rh(s) -2.34 1.46 0.04; Rh(s) -2.32 4.17 0.08; Rh(s) 0.45 4.18 0.06"}, "run_times": ["a search for a fragment's poses with the learned potential PET-MAD (91 atoms): 847 s on 16 vCPUs (AMD EPYC).", "relaxations with a learned potential, and not DFT (91 atoms): 19 s on one shared H100.", "rev-vdW-DF2 relaxation of a slab, 4 runs (80 to 91 atoms): 67 to 134 s each on 16 vCPUs (AMD EPYC, Intel Xeon).", "rev-vdW-DF2 single point on a slab, with a search for lower electronic states, 3 runs (80 to 91 atoms): 26 to 531 s each on 16 vCPUs (AMD EPYC).", "r²SCAN+rVV10 single point on a slab, with a search for lower electronic states, 2 runs (80 to 91 atoms): 309 to 324 s each on 16 vCPUs (Intel Xeon).", "optB88-vdW single point on a slab, with a search for lower electronic states, 2 runs (80 to 91 atoms): 79 to 98 s each on 16 vCPUs (AMD EPYC, Intel Xeon).", "RPBE single point on a slab, with a search for lower electronic states, 2 runs (80 to 91 atoms): 41 to 155 s each on 16 vCPUs (Intel Xeon).", "rev-vdW-DF2 force constants of an adsorbate by finite differences in the DFT code, 2 runs (91 atoms): 651 to 701 s each on 16 vCPUs (AMD EPYC)."]}